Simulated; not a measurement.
{"formula": "Fe2CoRuP2", "space_group": "Pmc2_1", "property": "plasma frequency and Fermi velocity", "method": {"name": "r²SCAN", "program": "The DFT code and BoltzTraP2 26.3.1", "known_error": "In our tests on 28 metals, its plasma frequencies missed the measured ones by 13% in the median and were mostly too high, most of all in the magnets Fe and FeSn, at 1.7 and 2.6 times the measured."}, "notes": ["BoltzTraP2 interpolated the bands from 252 irreducible k-points. The sums over the Fermi surface are at 300 K, without spin–orbit coupling. The plasma frequency is Drude's, unscreened. All electrons are taken to have one mean free path λ, which isn't calculated. Correlations that make electrons heavier are left out.", "These are the figures of the magnetic order that is given, and can change much with that order.", "The remaining notes are on the crystal's structure and ground state.", "r²SCAN puts the magnetic metals Cr, Fe and Co too low in energy beside many of their compounds, so one that has been made can seem unstable, most of all where that element is among its competing phases.", "r²SCAN can give a metal moments that are too large, or that the real one lacks, and can choose the wrong order."], "values": {"plasma_frequency_eV": 2.25, "rms_fermi_velocity_1e5_m_per_s": 2.03, "resistivity_times_mean_free_path_1e-16_ohm_m2": 23.1, "lowest_plasma_frequency_eV": 1.84, "highest_plasma_frequency_eV": 2.64, "resistivity_times_mean_free_path_along_best_axis_1e-16_ohm_m2": 18.5, "resistivity_times_mean_free_path_along_worst_axis_1e-16_ohm_m2": 34.0, "spin_polarisation_of_current_percent": 34}, "structure": {"cell": {"a": 3.571, "b": 6.541, "c": 5.8}, "sites": [["Fe", "2a", 0, 0.0784, 0], ["Fe", "2b", 0.5, 0.1816, 0.3361], ["Co", "2a", 0, 0.315, 0.6204], ["Ru", "2b", 0.5, 0.4132, 0.9499], ["P", "2a", 0, 0.3689, 0.2438], ["P", "2b", 0.5, 0.1292, 0.7091]], "relaxed_in": "r²SCAN", "starting_structure": "a calculated one from the Open Quantum Materials Database"}, "ground_state": {"method": "r²SCAN", "program": "dft", "energy_above_hull_meV_per_atom": 18, "magnetic_order": "ferromagnetic"}, "notes_on_the_results": {"notes": ["The plasma frequency is 2.64 eV along a, 2.18 along c and 1.84 along b, with a root mean square of 2.25.", "The resistivity times λ is 18.5 × 10⁻¹⁶ Ω m² along a, 21.6 along c and 34.0 along b, with a harmonic mean of 23.1.", "The mean plasma frequency is 1.84 eV for the majority spin and 1.29 eV for the minority spin, which add in squares. In these sums the two spins have 0.16 and 0.37 states per eV and atom, with root-mean-square velocities of 3.02 and 1.40 × 10⁵ m/s. With one relaxation time, the current's spin polarisation is 34%, in favour of the majority spin."]}, "run_times": {"this_property": ["r²SCAN single point with band energies, 3 runs (12 atoms, 672 k-points, spin-polarised): from 40 s (bands at 105 k-points) to 67 s (bands at 320 k-points) on 16 vCPUs (AMD EPYC), summing to 2.5 min.", "BoltzTraP2, band interpolation and Boltzmann transport, 2 runs (12 atoms, 11 bands): 4 s (105 irreducible k-points) and 5 s (252 irreducible k-points) on 4 vCPUs (AMD EPYC).", "Together these used 41 vCPU-minutes."]}}